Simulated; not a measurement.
{"formula": "Rb4SnSiS6", "space_group": "Cm", "property": "orbital make-up of the electronic states", "method": {"name": "r²SCAN+rVV10, with Löwdin's projections of the states", "program": "our DFT code", "known_error": "In our tests on 61 crystals, our DFT code and VASP agreed within 0.05 eV on a centre and 1 point on a share nine times in ten, but another choice of orbitals often changes a share by 10 to 60% of itself, and typically moves a centre by 0.1 eV, or by 0.3 for an early metal's d and 0.7 for a metal's p."}, "notes": ["Our DFT code projects the states on free atoms' orbitals, made orthogonal by Löwdin's method, and our own script averages over energy, so counts and shares are approximate.", "A shell's centre is the mean energy of the middle 80% of its filled states, over all its element's atoms, and its marks are the means around their 10% and 90% points. Its count includes its share of the bonds, so a formally empty shell has one too.", "Energies are from the valence-band top, and states are counted down to −17 eV. A shell may have gaps between its marks, so its centre is a mean and needn't be a level. Weight in a distant band can pull a mark far out, and the centre too.", "The shares of the highest filled and the lowest empty state are means over any states that are degenerate with them. Those within 0.3 eV can differ, since a flatter band nearby can outweigh that state.", "The rest of the states lies in shells that aren't named, such as most elements' outer s, or in no orbital, as between the atoms. Most metals' empty p shells aren't projected on, so their neighbours' counts and shares take in part of that weight.", "These states are calculated without spin–orbit coupling, which would split Rb 4p and Sn 5p.", "The remaining notes are on the crystal's structure and ground state.", "The gap in r²SCAN+rVV10 is typically 20 to 30% too narrow, by our tests."], "structure": {"cell": {"a": 13.511, "b": 6.888, "c": 9.667, "beta": 124.96}, "sites": [["Rb", "2a", 0, 0, 0], ["Rb", "2a", 0.1645, 0, 0.729], ["Rb", "2a", 0.3907, 0, 0.5476], ["Rb", "2a", 0.77, 0, 0.1758], ["Sn", "2a", 0.6974, 0, 0.5484], ["Si", "2a", 0.4544, 0, 0.1757], ["S", "2a", 0.2855, 0, 0.135], ["S", "2a", 0.4619, 0, 0.9668], ["S", "2a", 0.6924, 0, 0.7853], ["S", "2a", 0.8842, 0, 0.5864], ["S", "4b", 0.0605, 0.253, 0.3433]], "relaxed_in": "r²SCAN+rVV10", "starting_structure": "a calculated one from the Open Quantum Materials Database"}, "values": {"filled_shells": {"Rb 4p": {"electrons_per_atom": 6.0, "centre_eV": -9.89, "lower_mark_eV": -10.1, "upper_mark_eV": -9.7}, "Sn 5s": {"electrons_per_atom": 1.1, "centre_eV": -8.0, "lower_mark_eV": -13.3, "upper_mark_eV": -5.3}, "Sn 5p": {"electrons_per_atom": 2.0, "centre_eV": null, "lower_mark_eV": null, "upper_mark_eV": -2.0}, "Si 3p": {"electrons_per_atom": 2.2, "centre_eV": null, "lower_mark_eV": null, "upper_mark_eV": -2.2}, "S 3p": {"electrons_per_atom": 4.9, "centre_eV": -1.44, "lower_mark_eV": -4.4, "upper_mark_eV": -0.2}}, "shares_within_0.3_eV_of_the_valence_band_top_percent": {"S 3p": 97, "the rest": 3}, "shares_within_0.3_eV_of_the_conduction_band_bottom_percent": {"S 3p": 44, "Sn 5s": 31, "Si 3p": 3, "Sn 5p": 1, "the rest": 21}, "shares_of_the_highest_filled_state_percent": {"S 3p": 98, "the rest": 2}, "shares_of_the_lowest_empty_state_percent": {"S 3p": 37, "Sn 5s": 26, "Si 3p": 2, "Sn 5p": 1, "the rest": 35}}, "ground_state": {"method": "r²SCAN+rVV10", "program": "our DFT code", "energy_above_hull_meV_per_atom": 7, "magnetic_order": "none"}, "notes_on_the_results": {"notes": ["Part of Sn 5p lies far down, among the s bands, which pull its lower mark down to −12.0 eV, and can pull its centre too, which comes out at −5.28 eV, so neither is given as a value.", "Part of Si 3p lies far down, among the s bands, which pull its lower mark down to −12.1 eV, and can pull its centre too, which comes out at −6.13 eV, so neither is given as a value.", "The highest energy at which Rb 4p holds most of the states is −9.65 eV, and the next band begins 3.30 eV above that.", "The remaining notes are on the crystal's structure and ground state.", "The crystal's relaxation began in space group P1 with 12 atoms in the primitive cell, and ended within 0.03 Å of the higher symmetry of space group Cm."]}, "run_times": {"this_property": ["Our DFT code, r²SCAN+rVV10 single point with density of states (12 atoms, 80 k-points, 630-point k-mesh for the density of states): 65 s on 16 vCPUs (AMD EPYC)."]}}